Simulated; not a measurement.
{"material": "amorphous B₃₇N₃₂H₃₁ at 2.405 g/cm³", "family": "covalent amorphous films", "design": {"base": "B", "second": "H", "second_percent": 31, "third": "N", "third_percent": 32, "fourth": null, "fourth_percent": 0, "packing": 86}, "nominal_atomic_percent": {"B": 37.0, "H": 31.0, "N": 32.0}, "method": "One cell of this glass, which learned potentials quenched from the melt and DFT then relaxed. One cell's values scatter about the glass's. Springs hindered gas molecules from forming while it was hot, and where there is Si they also hinder any O from bonding to C or H. The density is an input. So fast a quench leaves far more dangling bonds than a real film has, and the composition may really crystallise or unmix. VASP then calculated the cells in r²SCAN+rVV10 at one k-point, without spin. A cell counts as relaxed if no force is over 0.15 eV/Å. A learned potential proposes how the ions follow a strain or a field, and directions in which it slides are pinned. That can leave one cell's modulus a fifth too high. The moduli are Voigt's averages, an upper bound. Neighbours are counted within 0.4 Å of the sum of their covalent radii but not across four-membered rings, and their means are over the atoms other than hydrogen. The mean bond length averages each kind of bond's median, and leaves out bonds to hydrogen. The formation energy is from the elements' crystals and molecules, whose runs had their own cutoff and k-meshes, with no correction. The electrons' responses are plain r²SCAN's. The spectrum is of independent electrons on a finer mesh, with the empty bands raised by HSE06's shift. The index is at 633 nm, from ε∞ in a finite field, with that spectrum's dispersion. A defect's absorption can pull a cell's index below √ε∞.", "check_against_measurements": {"summary": "Against measurements on deposited films, at their measured densities, this method's mean error, and its root-mean-square error in a change, were: Young's modulus 15% high and 31% (9 cases, and 4 with no value); index 31% high and 76% (10 cases, and 7 with no value); dielectric constant κ 4% low and 23% (13 cases, and 1 with no value). Over amorphous materials of all sorts, they were 1% high and 2% for 50 bond lengths, and 1% high and 13% for 53 coordination numbers. The index did no better than predicting no change. No formation energy or thermal conductivity was compared.", "properties": {"Young's modulus": {"bar": "missed, with an error in a change of 31%, against a bar of 22% and 143% for predicting no change", "least_change_taken_as_resolved": "37%"}, "dielectric constant κ": {"bar": "missed, with an error in a change of 23%, against a bar of 15% and 40% for predicting no change", "least_change_taken_as_resolved": "27%"}, "mean bond length": {"bar": "missed, with an error in a change of 2.7% among films, against a bar of 2% and 22% for predicting no change", "least_change_taken_as_resolved": "4%"}, "mean coordination number": {"bar": "missed, with an error in a change of 13% (15% among films), against a bar of 10% and 69% for predicting no change", "least_change_taken_as_resolved": "17%"}}, "failed": {"refractive index": "an error in a change of 76%, against a bar of 3.5% and 18% for predicting no change"}}, "atoms_in_the_cell": {"B": 47, "H": 40, "N": 41}, "density_g_per_cm3": 2.405, "youngs_modulus_gpa": 297.892, "mean_coordination": 3.705, "mean_bond_length_angstrom": 1.554, "formation_energy_ev_per_atom": -0.58, "pressure_gpa": 10.691, "refractive_index": 2.218, "bulk_modulus_gpa": 193.444, "shear_modulus_gpa": 119.795, "electronic_dielectric_constant": 4.546, "hse06_gap_between_levels_at_gamma_ev": 2.661, "failures": ["It gave no ions' response. The learned potential, which proposes the ions' moves, kept sliding into other minima."], "structure_from_the_learned_potential": {"cubic_cell_side_angstrom": 9.186, "positions_angstrom": {"B": [[5.564, 6.879, 8.737], [6.405, 8.534, 4.211], [2.603, 5.437, 2.408], [8.559, 0.296, 4.646], [4.548, 5.292, 6.94], [6.575, 1.76, 4.807], [6.592, 5.361, 1.379], [0.512, 3.747, 1.512], [1.483, 4.127, 6.855], [2.776, 1.303, 4.122], [6.568, 2.162, 7.36], [6.181, 6.013, 3.762], [6.458, 4.515, 8.168], [4.536, 5.125, 4.259], [0.475, 4.701, 5.621], [3.096, 6.769, 5.552], [0.086, 5.358, 2.062], [3.074, 8.612, 2.423], [6.446, 1.027, 2.358], [2.419, 2.795, 6.521], [1.936, 5.45, 0.041], [4.505, 2.238, 5.702], [4.319, 2.928, 8.294], [5.625, 7.8, 2.112], [3.421, 1.826, 1.458], [0.53, 2.401, 4.901], [0.857, 0.689, 2.764], [8.922, 0.278, 0.624], [8.221, 8.001, 7.945], [6.49, 0.188, 9.152], [8.969, 4.064, 3.1], [4.131, 8.876, 0.241], [6.499, 4.05, 5.598], [1.445, 8.295, 4.555], [2.956, 0.898, 7.459], [6.394, 3.508, 3.07], [1.215, 7.834, 8.87], [1.306, 1.088, 7.94], [0.457, 6.114, 7.283], [6.96, 9.103, 6.505], [2.492, 7.144, 1.746], [1.751, 6.496, 3.261], [6.244, 2.768, 0.679], [4.755, 8.68, 4.523], [3.814, 7.779, 7.15], [1.854, 0.651, 6.271], [8.292, 7.182, 5.497]], "H": [[8.949, 2.429, 5.823], [1.175, 1.465, 1.928], [3.509, 3.183, 3.147], [4.069, 3.144, 5.058], [9.102, 3.375, 0.568], [7.878, 3.74, 3.373], [7.755, 2.296, 7.431], [7.687, 4.014, 5.62], [1.843, 0.392, 0.554], [4.709, 1.375, 3.875], [5.159, 7.217, 5.794], [3.08, 3.661, 0.617], [0.713, 2.108, 8.05], [3.099, 5.1, 0.011], [0.493, 7.948, 2.001], [8.078, 6.85, 0.988], [8.443, 5.5, 0.183], [3.583, 6.298, 8.479], [7.653, 4.453, 8.225], [0.384, 2.939, 2.434], [1.602, 4.121, 4.075], [6.554, 5.878, 6.635], [4.995, 6.344, 4.23], [4.955, 5.078, 0.347], [2.082, 2.738, 2.664], [8.242, 8.676, 2.412], [2.967, 4.678, 5.695], [8.388, 1.859, 3.348], [5.206, 0.502, 7.412], [4.08, 4.326, 7.661], [8.703, 1.437, 0.761], [7.746, 7.073, 3.574], [1.918, 8.71, 5.822], [4.448, 4.535, 2.354], [4.022, 7.144, 3.358], [0.659, 0.625, 6.854], [0.434, 6.372, 2.936], [3.438, 6.271, 1.662], [2.551, 7.082, 6.697], [6.443, 7.134, 8.045]], "N": [[2.978, 2.307, 2.886], [7.194, 0.495, 5.158], [6.339, 1.376, 0.971], [1.11, 0.103, 9.085], [1.499, 4.838, 1.423], [4.312, 7.776, 5.715], [3.754, 5.362, 5.606], [6.041, 6.336, 2.351], [3.602, 2.815, 0.422], [4.197, 1.004, 4.673], [6.039, 2.564, 5.906], [4.308, 8.082, 3.124], [0.293, 7.359, 7.929], [7.156, 7.05, 4.403], [5.856, 3.077, 8.414], [5.993, 4.513, 4.185], [0.005, 8.84, 2.022], [1.291, 5.107, 7.9], [7.576, 7.887, 6.665], [6.207, 0.647, 7.592], [6.428, 2.088, 3.423], [0.631, 3.899, 4.327], [1.908, 1.886, 5.351], [6.028, 5.005, 6.74], [5.348, 8.109, 0.541], [4.332, 6.555, 7.826], [9.149, 1.386, 3.83], [5.854, 5.477, 0.068], [3.761, 4.754, 3.071], [3.729, 2.199, 7.079], [3.657, 8.918, 8.054], [3.524, 0.445, 1.33], [7.825, 8.765, 9.069], [6.563, 8.861, 2.751], [1.939, 6.926, 0.415], [9.043, 5.93, 5.974], [8.163, 5.834, 1.108], [2.055, 0.1, 3.509], [2.107, 7.005, 4.537], [6.388, 3.839, 1.68], [0.003, 8.277, 4.809]]}}, "structure_relaxed_by_dft": {"cubic_cell_side_angstrom": 9.186, "positions_angstrom": {"B": [[5.533, 6.864, 8.817], [6.403, 8.518, 4.21], [2.577, 5.454, 2.362], [8.542, 0.307, 4.594], [4.517, 5.307, 6.957], [6.567, 1.771, 4.78], [6.576, 5.342, 1.388], [0.519, 3.668, 1.513], [1.354, 4.059, 7.012], [2.781, 1.304, 4.15], [6.567, 2.231, 7.299], [6.171, 5.981, 3.786], [6.433, 4.543, 8.157], [4.499, 5.098, 4.281], [0.425, 4.664, 5.677], [3.001, 6.697, 5.611], [0.082, 5.244, 1.991], [3.072, 8.592, 2.492], [6.452, 1.008, 2.326], [2.268, 2.605, 6.79], [1.902, 5.458, 0.06], [4.493, 2.262, 5.692], [4.338, 2.874, 8.315], [5.544, 7.714, 2.137], [3.443, 1.805, 1.514], [0.535, 2.365, 4.88], [0.895, 0.633, 2.767], [9.015, 0.365, 0.613], [8.279, 8.078, 7.881], [6.759, 0.5, 8.999], [8.976, 4.289, 3.215], [4.157, 8.833, 0.335], [6.467, 4.061, 5.591], [1.438, 8.271, 4.597], [3.047, 0.872, 7.368], [6.364, 3.501, 3.072], [1.264, 7.909, 8.836], [1.232, 1.148, 7.831], [0.45, 6.149, 7.283], [6.959, 9.122, 6.469], [2.537, 7.146, 1.703], [1.691, 6.551, 3.253], [6.251, 2.812, 0.674], [4.736, 8.666, 4.576], [3.973, 7.862, 7.224], [1.931, 0.581, 6.242], [8.287, 7.201, 5.495]], "H": [[8.906, 2.371, 5.766], [1.318, 1.332, 1.935], [3.481, 3.17, 3.2], [4.043, 3.146, 5.041], [9.138, 3.417, 0.494], [7.874, 3.99, 3.517], [7.747, 2.398, 7.367], [7.659, 4.036, 5.607], [1.941, 0.471, 0.515], [4.726, 1.354, 3.874], [5.086, 7.171, 5.797], [3.057, 3.606, 0.59], [0.321, 1.922, 7.844], [3.076, 5.11, 9.156], [0.468, 7.946, 1.862], [8.094, 6.8, 1.022], [8.384, 5.472, 0.126], [3.578, 6.343, 8.497], [7.631, 4.486, 8.197], [0.777, 2.74, 2.162], [1.649, 4.07, 4.151], [6.538, 5.885, 6.618], [5.007, 6.324, 4.3], [4.92, 5.056, 0.34], [2.071, 2.733, 2.674], [8.251, 8.679, 2.348], [2.996, 4.6, 5.705], [8.456, 1.91, 3.254], [5.241, 0.531, 7.526], [4.04, 4.383, 7.661], [8.803, 1.514, 0.8], [7.758, 7.05, 3.57], [1.95, 8.618, 5.818], [4.373, 4.501, 2.391], [3.932, 7.113, 3.478], [0.727, 0.481, 6.791], [0.635, 6.957, 2.891], [3.441, 6.201, 1.622], [2.425, 6.867, 6.679], [6.458, 7.203, 8.199]], "N": [[2.977, 2.3, 2.917], [7.175, 0.498, 5.122], [6.397, 1.411, 0.924], [1.196, 0.2, 9.051], [1.501, 4.837, 1.403], [4.265, 7.773, 5.768], [3.718, 5.321, 5.625], [6.032, 6.287, 2.385], [3.627, 2.774, 0.442], [4.213, 0.999, 4.684], [6.024, 2.584, 5.877], [4.286, 8.018, 3.208], [0.347, 7.436, 7.878], [7.151, 7.062, 4.394], [5.856, 3.099, 8.396], [5.952, 4.49, 4.195], [0.013, 8.848, 1.966], [1.194, 5.101, 7.969], [7.548, 7.898, 6.665], [6.256, 0.723, 7.555], [6.43, 2.089, 3.395], [0.666, 3.878, 4.374], [1.89, 1.845, 5.372], [5.999, 5.019, 6.736], [5.121, 7.873, 0.683], [4.332, 6.577, 7.836], [9.163, 1.386, 3.772], [5.828, 5.448, 0.073], [3.692, 4.771, 3.105], [3.766, 2.215, 7.068], [3.737, 8.965, 8.103], [3.563, 0.425, 1.417], [7.928, 8.917, 8.981], [6.492, 8.854, 2.737], [1.933, 6.975, 0.414], [9.018, 5.928, 5.994], [8.151, 5.78, 1.075], [2.065, 0.067, 3.556], [2.067, 6.948, 4.544], [6.391, 3.838, 1.69], [9.176, 8.303, 4.825]]}}, "run_times": ["melt and quenches on learned NEPs in LAMMPS, and an anneal on PET-MAD-S 1.6, 6 runs (126 to 130 atoms): 6,011 to 6,197 s each on 4 vCPUs (AMD EPYC).", "r²SCAN+rVV10 relaxation in VASP, 5 runs (126 to 130 atoms): 467 to 1,145 s each on 16 vCPUs (AMD EPYC, Intel Xeon).", "r²SCAN response to a field in VASP, 3 runs (128 to 130 atoms): 331 to 603 s each on 16 vCPUs (AMD EPYC, Intel Xeon).", "r²SCAN+rVV10 force constants in VASP, with no result: 330 s on 16 vCPUs (Intel Xeon).", "r²SCAN+rVV10 elastic constants in VASP, 5 runs (126 to 130 atoms): 714 to 1,464 s each on 16 vCPUs (AMD EPYC, Intel Xeon).", "HSE06 levels in VASP, 3 runs (128 to 130 atoms): 73 to 80 s each on 16 vCPUs (AMD EPYC, Intel Xeon).", "r²SCAN optical spectrum in VASP, 3 runs (128 to 130 atoms): 215 to 810 s each on 16 vCPUs (AMD EPYC, Intel Xeon).", "r²SCAN+rVV10 force constants in VASP, 2 runs (128 to 130 atoms): 788 to 1,363 s each on 16 vCPUs (AMD EPYC)."]}